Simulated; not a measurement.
{"formula": "LaY2In9", "space_group": "P4/mmm", "property": "orbital make-up of the electronic states", "method": {"name": "r²SCAN, with Löwdin's projections of the states", "program": "our DFT code", "known_error": "In our tests on 61 crystals, our DFT code and VASP agreed within 0.05 eV on a centre and 1 point on a share nine times in ten, but another choice of orbitals often changes a share by 10 to 60% of itself, and typically moves a centre by 0.1 eV, or by 0.3 for an early metal's d and 0.7 for a metal's p."}, "notes": ["Our DFT code projects the states on free atoms' orbitals, made orthogonal by Löwdin's method, and our own script averages over energy, so counts and shares are approximate.", "A shell's centre is the mean energy of the middle 80% of its filled states, over all its element's atoms, and its marks are the means around their 10% and 90% points. Its count includes its share of the bonds, so a formally empty shell has one too.", "Energies are from the Fermi level, and states are counted down to −12 eV, or −17 for La 5d, Y 4d, In 5s and In 5p. A shell may have gaps between its marks, so its centre is a mean and needn't be a level. Weight in a distant band can pull a mark far out, and the centre too.", "Densities of states are of both spins, and are converged to about 5%, except beside narrow peaks and in dips. Those at the Fermi level are averaged over about 0.1 eV, so beside a steep edge they take in its tail.", "The rest of the states lies in shells that aren't named, such as most elements' outer s, or in no orbital, as between the atoms. Most metals' empty p shells aren't projected on, so their neighbours' counts and shares take in part of that weight.", "The d shells of La and Y are wide enough to take in part of the neighbours' states, so their weight in the filled states and at the Fermi level can be too high.", "The f shell of La is empty in the free atom, so its count is mixed in from other states, and its weight in the filled states and at the Fermi level depends much on the projection.", "These states are calculated without spin–orbit coupling, which would split In 5p."], "values": {"filled_shells": {"La 5d": {"electrons_per_atom": 2.5, "centre_eV": -2.17, "lower_mark_eV": -5.7, "upper_mark_eV": -0.4}, "La 4f": {"electrons_per_atom": 0.1, "centre_eV": -1.09, "lower_mark_eV": -3.8, "upper_mark_eV": -0.1}, "Y 4d": {"electrons_per_atom": 2.3, "centre_eV": -2.13, "lower_mark_eV": -5.8, "upper_mark_eV": -0.4}, "In 5s": {"electrons_per_atom": 1.1, "centre_eV": -5.35, "lower_mark_eV": -8.2, "upper_mark_eV": -2.0}, "In 5p": {"electrons_per_atom": 1.9, "centre_eV": -2.9, "lower_mark_eV": -7.0, "upper_mark_eV": -0.7}}, "states_at_the_fermi_level_per_eV_per_atom": 0.46, "mean_states_per_eV_per_atom_in_ranges_from_the_fermi_level": {"−1.5 to 0 eV": 0.53, "−0.3 to 0 eV": 0.5, "0 to 0.3 eV": 0.37, "0 to 1.5 eV": 0.45}, "shares_at_the_fermi_level_percent": {"In 5p": 45, "Y 4d": 20, "In 5s": 18, "La 5d": 10, "La 4f": 3, "the rest": 4}, "states_at_the_fermi_level_per_eV_per_atom_of_its_element": {"La 5d": 0.54, "La 4f": 0.16, "Y 4d": 0.56, "In 5s": 0.11, "In 5p": 0.28}}, "structure": {"cell": {"a": 4.67, "c": 13.976}, "sites": [["La", "1a", 0, 0, 0], ["Y", "2g", 0, 0, 0.3379], ["In", "1c", 0.5, 0.5, 0], ["In", "2e", 0, 0.5, 0.5], ["In", "2h", 0.5, 0.5, 0.3353], ["In", "4i", 0, 0.5, 0.1734]], "relaxed_in": "r²SCAN", "starting_structure": "a calculated one from the Alexandria database"}, "ground_state": {"method": "r²SCAN", "program": "our DFT code", "energy_above_hull_meV_per_atom": 2, "magnetic_order": "none"}, "notes_on_the_results": {"notes": ["Within 1.5 eV of the Fermi level the density of states, per eV and atom and averaged over about 0.1 eV, is highest (0.74) at −1.35 eV. It stays above half of that from −2.38 to +0.18 eV, which reaches beyond those 1.5 eV. Within 1.5 eV of the Fermi level it is lowest (0.33) at +0.25 eV."]}, "run_times": {"this_property": ["Our DFT code, r²SCAN single point with density of states (12 atoms, 192 k-points, 980-point k-mesh for the density of states): 23 s on 16 vCPUs (AMD EPYC)."]}}